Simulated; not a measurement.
{"material": "amorphous SiO₂/largely crystalline HfO₂ with an oxide layer of 75% Ce and 25% Ta", "family": "dipole layers between amorphous silica and largely crystalline hafnia", "design": {"dopant": "Ce", "codopant": "Ta", "share": 25}, "added_cations_1e14_per_cm2": {"Ce": 5.44, "Ta": 1.81}, "method": "Learned potentials made this structure. NEP89 quenched the two films, and PET-MAD relaxed them, and then, with every mass set to 25 u, melted the middle of the stack at 5000 K, held it at 3200 K for 4.5 ps, cooled it to 1400 K in 9 ps and then to 100 K, and relaxed it. r²SCAN at 500 eV (PAW, Γ point, dipole correction) then relaxed it for up to 12 steps, towards 0.12 eV/Å. Atoms tagged 0 stayed where the potentials put them, and those tagged 2 moved as one body. The undoped stacks' and crystalline oxides' values were calculated beforehand in the DFT code, with the same PAW files. A threshold shift is the vacuum step of a blank, which is the same stack with a layer of HfO₂, less this stack's.", "check_against_measurements": "This method missed its check: for six elements, differences between mean shifts were 0.32 V off, where 0.25 was allowed and predicting no change gives 0.44. That supports a large change's direction, and not its size. The other quantities are unchecked. No measured shift was compared for Ce.", "limits": "There is no silicon channel, gate metal or fixed charge, and the layer was put at the interface by hand. The potentials have no explicit long-range electrostatics. PET-MAD's energies favour large dipoles more than r²SCAN's do, so it probably exaggerates differences between layers. The slab's free faces can set its gap. The melt's height is fixed by an assumed volume for each oxide, which the added thickness mostly repeats.", "note": "This is one small glass. Its step scatters from glass to glass by 0.6 to 1.2 V, depending on the layer, so only the mean of many is a prediction. A state's shares are as the DFT code divides it among the atoms, and another division would give other shares.", "zero_of_the_shifts": "The blank only adds HfO₂ to HfO₂, which should shift nothing, yet its vacuum step lies 0.26 ± 0.05 V from that of the stack with no layer, for an unknown cause. So the zero of these shifts is unsure by about that much, and those from the blank were mostly more negative than the measured ones.", "threshold_shift_of_all_cells_V": {"mean": -0.373, "standard_error": 0.055, "cells": 120, "mean_from_the_stack_with_no_layer": -0.098}, "r2SCAN": {"vacuum_step_hafnia_less_silica_eV": -1.392, "slab_gap_eV": 1.549, "highest_filled_state_shares": {"Si": 0.0, "O": 0.95, "Hf": 0.05, "Ce": 0.0, "Ta": 0.0}, "lowest_empty_state_shares": {"Si": 0.0, "O": 0.03, "Hf": 0.0, "Ce": 0.97, "Ta": 0.0}, "threshold_shift_V": -0.134, "largest_force_left_eV_per_angstrom": 0.083, "dopants": {"Ce": {"effective_coordination_number": 5.09, "oxygen_bond_angstrom": 2.235, "share_of_its_oxygens_on_Si": 0.37, "share_of_its_oxygens_on_Hf": 0.59}, "Ta": {"effective_coordination_number": 4.73, "oxygen_bond_angstrom": 1.912, "share_of_its_oxygens_on_Si": 0.33, "share_of_its_oxygens_on_Hf": 0.33}}, "Si_O_Si_bridges": 41, "oxygens_on_one_Si": 14, "O_O_bonds": 0}, "structure_from_the_learned_potentials": {"cell_angstrom": [10.5, 10.5, 30.0], "elements": "Si Si O O Si O Si O Si Si O O O O O O Si O O Si O O Si O O O O O Si O O O O Si O O Si Si O O Si O Si Si O O Si Si O O O O O O Si O O O O O O O Si O O Si O Si Si O O Si O O O Hf Hf O Hf Hf O Hf Hf O O O O O O Hf O O O O O O O O O Hf Hf O O O Hf Hf O O O Hf O O O O Hf O Hf O O Hf Hf O Hf Hf Hf Hf O O O O O Hf O Hf O O O O O Hf O O O Hf Ce O O O O O Ta O O Ce Ce O O O Ta Ce O O O O Ce O O O Ce", "tags": "1010111100011110001000011011000000011001111000111010100111000110000100011122122211121221221112212221211211121222212111221211212111222211212111221111111111111111111111111", "positions_angstrom": [[0.837, 4.964, 12.833], [3.743, 7.962, 6.4], [0.266, 6.624, 15.827], [6.683, 7.696, 8.295], [9.119, 7.245, 12.255], [1.33, 7.781, 9.819], [4.657, 9.948, 17.179], [2.642, 5.548, 9.332], [7.82, 4.75, 7.453], [2.595, 2.684, 7.729], [5.491, 1.182, 6.566], [6.66, 3.21, 15.862], [3.594, 7.146, 11.481], [8.839, 2.027, 12.778], [7.331, 9.723, 9.524], [7.615, 5.301, 8.972], [2.109, 6.927, 8.709], [10.08, 1.79, 8.566], [6.188, 6.72, 10.734], [6.416, 6.373, 9.18], [4.412, 10.348, 8.528], [3.906, 3.559, 8.049], [4.159, 0.345, 6.992], [9.593, 8.538, 13.108], [5.149, 5.607, 12.878], [9.396, 4.462, 7.29], [0.034, 9.504, 15.898], [5.178, 10.283, 10.956], [6.806, 7.455, 6.683], [1.114, 6.364, 7.577], [6.284, 1.548, 9.063], [2.072, 2.208, 9.166], [2.573, 7.153, 5.548], [4.028, 4.717, 9.17], [5.128, 5.672, 8.517], [0.342, 1.419, 11.063], [8.699, 8.802, 9.67], [6.64, 1.864, 7.497], [7.368, 5.939, 6.428], [2.456, 5.163, 12.722], [10.42, 2.175, 12.421], [10.39, 6.209, 12.425], [0.949, 9.253, 10.351], [9.496, 8.738, 6.755], [3.752, 9.564, 6.1], [1.523, 3.654, 7.056], [4.69, 1.285, 14.632], [0.8, 1.322, 9.536], [4.261, 4.455, 10.763], [0.493, 5.216, 5.36], [7.769, 6.552, 12.863], [6.892, 3.44, 7.22], [0.339, 3.69, 12.009], [9.544, 8.254, 8.316], [1.056, 6.641, 5.985], [8.677, 7.526, 10.701], [9.861, 9.634, 10.435], [1.427, 10.343, 9.259], [3.296, 7.754, 7.964], [2.926, 1.389, 6.839], [8.011, 1.134, 7.1], [8.551, 1.464, 15.533], [3.817, 5.594, 11.888], [10.473, 7.84, 5.803], [5.292, 7.533, 6.068], [9.605, 1.288, 7.072], [10.063, 10.273, 6.69], [5.817, 0.034, 9.516], [0.107, 3.94, 6.352], [7.954, 8.522, 6.213], [10.096, 2.412, 5.963], [6.228, 6.76, 12.384], [5.058, 0.533, 16.043], [8.495, 3.25, 19.501], [2.015, 3.97, 22.823], [8.735, 0.469, 24.205], [1.77, 2.043, 18.818], [4.734, 7.475, 22.63], [3.488, 0.472, 24.214], [6.149, 2.221, 23.104], [0.704, 5.785, 21.004], [2.071, 8.869, 19.037], [10.054, 4.127, 20.462], [9.986, 3.974, 22.619], [7.93, 8.504, 17.608], [9.985, 0.472, 22.623], [4.784, 2.225, 24.581], [5.989, 9.311, 20.984], [4.734, 0.475, 22.627], [0.902, 5.722, 23.105], [5.117, 5.802, 16.054], [0.67, 2.041, 17.01], [3.19, 1.73, 20.145], [9.983, 7.473, 22.62], [2.015, 7.473, 22.824], [8.489, 0.519, 19.055], [10.033, 2.224, 24.579], [7.593, 9.222, 24.628], [7.592, 5.717, 24.634], [2.492, 5.482, 18.529], [6.149, 9.222, 23.107], [5.821, 5.894, 21.033], [0.126, 7.796, 18.68], [2.342, 2.222, 24.64], [4.715, 7.586, 20.547], [10.004, 0.206, 20.437], [3.646, 0.394, 13.791], [2.343, 9.222, 24.639], [8.688, 8.988, 20.587], [3.487, 7.472, 24.216], [7.264, 0.471, 22.813], [4.734, 3.979, 22.629], [2.014, 0.472, 22.826], [0.75, 9.08, 20.953], [0.902, 2.221, 23.108], [6.011, 2.104, 20.987], [6.476, 6.904, 17.123], [2.932, 6.961, 19.884], [10.034, 9.218, 24.579], [8.738, 7.468, 24.206], [9.87, 7.311, 20.555], [7.591, 2.219, 24.628], [4.705, 0.624, 20.486], [7.224, 9.387, 19.263], [0.901, 9.221, 23.108], [4.9, 3.816, 16.885], [7.265, 3.972, 22.814], [8.239, 6.648, 16.002], [5.968, 7.66, 18.979], [8.733, 5.722, 20.289], [7.261, 7.469, 22.821], [3.487, 3.971, 24.215], [10.033, 5.719, 24.576], [8.737, 3.969, 24.204], [3.112, 9.983, 17.66], [3.54, 9.359, 20.327], [4.784, 5.722, 24.591], [6.005, 2.678, 18.259], [2.341, 5.722, 24.635], [9.77, 8.007, 16.847], [0.596, 4.54, 14.409], [6.724, 5.138, 17.989], [4.786, 9.224, 24.585], [6.147, 5.719, 23.112], [6.343, 4.147, 19.92], [0.749, 1.549, 13.695], [2.704, 4.919, 16.522], [0.909, 0.151, 18.998], [0.333, 2.13, 20.766], [4.251, 4.714, 18.759], [9.444, 5.218, 15.434], [5.032, 8.452, 16.59], [4.069, 2.755, 15.076], [8.075, 2.359, 17.554], [3.955, 9.168, 12.314], [5.697, 8.15, 13.015], [2.516, 8.338, 14.205], [1.118, 4.04, 19.061], [7.666, 2.458, 14.291], [3.241, 6.943, 15.597], [8.388, 4.263, 14.181], [6.06, 1.561, 13.78], [1.653, 9.462, 11.798], [5.534, 10.418, 18.544], [1.824, 2.813, 15.615], [3.163, 2.584, 17.467], [2.443, 7.359, 17.522], [9.452, 4.138, 16.854], [0.717, 9.69, 13.921]]}, "structure_after_r2SCAN": {"cell_angstrom": [10.5, 10.5, 30.0], "elements": "Si Si O O Si O Si O Si Si O O O O O O Si O O Si O O Si O O O O O Si O O O O Si O O Si Si O O Si O Si Si O O Si Si O O O O O O Si O O O O O O O Si O O Si O Si Si O O Si O O O Hf Hf O Hf Hf O Hf Hf O O O O O O Hf O O O O O O O O O Hf Hf O O O Hf Hf O O O Hf O O O O Hf O Hf O O Hf Hf O Hf Hf Hf Hf O O O O O Hf O Hf O O O O O Hf O O O Hf Ce O O O O O Ta O O Ce Ce O O O Ta Ce O O O O Ce O O O Ce", "tags": "1010111100011110001000011011000000011001111000111010100111000110000100011122122211121221221112212221211211121222212111221211212111222211212111221111111111111111111111111", "positions_angstrom": [[0.843, 4.909, 12.742], [3.743, 7.962, 6.4], [0.245, 6.548, 15.625], [6.683, 7.696, 8.295], [9.122, 7.2, 12.204], [1.322, 7.767, 9.821], [4.654, 9.828, 17.02], [2.645, 5.548, 9.336], [7.82, 4.75, 7.453], [2.595, 2.684, 7.729], [5.491, 1.182, 6.566], [6.676, 3.085, 15.713], [3.6, 7.101, 11.463], [8.847, 1.964, 12.631], [7.338, 9.721, 9.509], [7.615, 5.301, 8.972], [2.109, 6.927, 8.709], [10.08, 1.79, 8.566], [6.18, 6.726, 10.731], [6.416, 6.373, 9.18], [4.412, 10.348, 8.528], [3.906, 3.559, 8.049], [4.159, 0.345, 6.992], [9.596, 8.492, 13.055], [5.159, 5.571, 12.861], [9.396, 4.462, 7.29], [0.07, 9.412, 15.802], [5.209, 10.296, 10.955], [6.806, 7.455, 6.683], [1.114, 6.364, 7.577], [6.284, 1.548, 9.063], [2.072, 2.208, 9.166], [2.573, 7.153, 5.548], [4.028, 4.717, 9.17], [5.128, 5.672, 8.517], [0.404, 1.34, 11.037], [8.694, 8.794, 9.658], [6.64, 1.864, 7.497], [7.368, 5.939, 6.428], [2.465, 5.126, 12.694], [10.432, 2.142, 12.34], [10.39, 6.158, 12.365], [0.936, 9.247, 10.313], [9.496, 8.738, 6.755], [3.752, 9.564, 6.1], [1.523, 3.654, 7.056], [4.654, 1.223, 14.508], [0.813, 1.3, 9.499], [4.274, 4.419, 10.751], [0.493, 5.216, 5.36], [7.78, 6.51, 12.832], [6.892, 3.44, 7.22], [0.37, 3.644, 11.891], [9.544, 8.254, 8.316], [1.056, 6.641, 5.985], [8.669, 7.496, 10.662], [9.854, 9.612, 10.445], [1.4, 10.312, 9.191], [3.296, 7.754, 7.964], [2.926, 1.389, 6.839], [8.011, 1.134, 7.1], [8.524, 1.315, 15.345], [3.834, 5.555, 11.868], [10.473, 7.84, 5.803], [5.292, 7.533, 6.068], [9.605, 1.288, 7.072], [10.063, 10.273, 6.69], [5.827, 0.032, 9.506], [0.107, 3.94, 6.352], [7.954, 8.522, 6.213], [10.096, 2.412, 5.963], [6.232, 6.736, 12.376], [5.046, 0.428, 15.888], [8.524, 3.109, 19.307], [2.044, 3.824, 22.652], [8.764, 0.323, 24.034], [1.775, 1.888, 18.685], [4.762, 7.329, 22.458], [3.517, 0.325, 24.043], [6.178, 2.074, 22.933], [0.731, 5.637, 20.814], [2.086, 8.734, 18.901], [10.081, 3.974, 20.297], [10.014, 3.827, 22.448], [7.919, 8.404, 17.419], [10.013, 0.326, 22.452], [4.813, 2.078, 24.41], [6.014, 9.168, 20.813], [4.763, 0.329, 22.456], [0.93, 5.575, 22.934], [5.077, 5.682, 15.927], [0.664, 1.874, 16.884], [3.216, 1.584, 19.988], [10.012, 7.326, 22.448], [2.043, 7.327, 22.653], [8.492, 0.393, 18.898], [10.061, 2.078, 24.408], [7.621, 9.076, 24.457], [7.62, 5.571, 24.462], [2.493, 5.352, 18.412], [6.178, 9.075, 22.936], [5.845, 5.755, 20.866], [0.122, 7.637, 18.506], [2.37, 2.075, 24.469], [4.741, 7.452, 20.388], [10.008, 0.051, 20.275], [3.545, 0.374, 13.708], [2.371, 9.076, 24.468], [8.704, 8.834, 20.403], [3.515, 7.325, 24.045], [7.292, 0.325, 22.642], [4.763, 3.832, 22.458], [2.043, 0.325, 22.655], [0.766, 8.923, 20.779], [0.93, 2.075, 22.937], [6.051, 1.956, 20.812], [6.468, 6.781, 16.968], [2.952, 6.837, 19.738], [10.062, 9.071, 24.408], [8.767, 7.322, 24.034], [9.876, 7.15, 20.39], [7.62, 2.073, 24.457], [4.737, 0.487, 20.323], [7.242, 9.252, 19.091], [0.929, 9.074, 22.936], [4.922, 3.704, 16.755], [7.293, 3.825, 22.643], [8.229, 6.522, 15.87], [5.987, 7.519, 18.816], [8.742, 5.56, 20.146], [7.29, 7.323, 22.65], [3.515, 3.825, 24.044], [10.062, 5.572, 24.405], [8.766, 3.822, 24.033], [3.114, 9.859, 17.512], [3.568, 9.226, 20.16], [4.812, 5.576, 24.42], [6.03, 2.541, 18.102], [2.37, 5.576, 24.464], [9.764, 7.897, 16.694], [0.591, 4.439, 14.293], [6.712, 5.001, 17.808], [4.814, 9.078, 24.414], [6.176, 5.573, 22.941], [6.37, 4.012, 19.776], [0.733, 1.534, 13.637], [2.655, 4.809, 16.397], [0.916, 0.002, 18.851], [0.349, 1.98, 20.588], [4.246, 4.581, 18.614], [9.422, 5.109, 15.274], [5.013, 8.332, 16.43], [4.078, 2.699, 14.962], [8.092, 2.208, 17.379], [3.972, 9.14, 12.257], [5.69, 8.11, 13.028], [2.519, 8.315, 14.124], [1.134, 3.883, 18.903], [7.636, 2.338, 14.125], [3.208, 6.815, 15.456], [8.356, 4.156, 14.034], [6.01, 1.467, 13.625], [1.673, 9.461, 11.747], [5.553, 10.286, 18.37], [1.811, 2.758, 15.527], [3.157, 2.465, 17.325], [2.446, 7.224, 17.38], [9.482, 4.018, 16.686], [0.735, 9.653, 13.834]]}, "run_times": ["melt and quench of 2 cells with the learned potential PET-MAD, 64 runs (169 atoms): 2,068 to 5,326 s each on 4 vCPUs (AMD EPYC, Intel Xeon).", "r²SCAN relaxation, 127 runs (169 atoms): 461 to 5,617 s each on 16 vCPUs (AMD EPYC, Intel Xeon).", "HSE06 single point, 4 runs (169 atoms): 771 to 1,297 s each on 16 vCPUs (AMD EPYC, Intel Xeon)."]}